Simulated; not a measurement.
{"title": "Selective deposition: binding and first reactions of MoOCl₄ [tetrachlorooxomolybdenum] on α-cristobalite SiO₂(101) with 4.9 Cl per nm²", "notation": "A star marks what is bound to the surface.", "series": [{"series": "Selective deposition: MoOCl₄ [tetrachlorooxomolybdenum] on each surface", "what_changes": "the surface"}, {"series": "Selective deposition: each precursor on α-cristobalite SiO₂(101) with 4.9 Cl per nm²", "what_changes": "the precursor"}], "method": {"slab": "The slab was cut from the bulk crystal, with two sheets of tetrahedra. Its lowest layers are held at the bulk's places, and their cut bonds are capped with H. Its top was annealed with the learned potential PET-MAD-S 1.6, and r²SCAN+rVV10 then chose among several forms. For this record DFT relaxed all but the 40 held atoms of the slab's 104 (Si₃₂H₈O₅₆Cl₈), in a periodic cell of 12.86 by 12.86 Å at 99° (1.63 nm²) that is 27.5 Å high.", "dft": "Plane-wave PAW DFT, with a cutoff of 540 eV (around which the plane waves fade out), the Γ point alone, Gaussian smearing of 0.01 eV and a dipole correction. Each gas is one molecule in a box, at the same cutoff. Structures were converged on r²SCAN+rVV10's own forces, to 0.03 eV/Å unless a doubt says otherwise, by our optimiser, in which a learned potential only chooses the next point. Each energy is then a single point with a search for lower electronic states, magnetic ones included. The values in HSE06-D3(BJ), optB88-vdW, rev-vdW-DF2 and ωB97M-V are such single points on r²SCAN+rVV10's structures, and not those methods' own minima or saddles. ωB97M-V was run only where r²SCAN+rVV10 gives the slab a gap of over 1.2 eV in all the states concerned.", "search_for_poses": "Poses of the whole molecule were proposed by the learned potential PET-MAD-S 1.6.0 and another learned potential, from 208 starts and by brief heating. DFT relaxed 6 of the lowest. The bound state is the lowest that stayed whole, of those and of the reactions' own starts, and a lower one may exist.", "search_for_reactions": "The sorts of reaction were chosen by rule, from the molecule's groups and the face's sites. Each was searched with the potential PET-MAD (PET-MAD-S 1.6, learned from r²SCAN without spin), with D3(BJ) added, from many docked starts at a few sites of each kind and from the lowest poses, by climbing from half-made bonds and by driving them. A second search with a learned potential proposed further paths. DFT followed the likeliest paths of the likeliest sorts, going by their tops and by how firmly their products are held. A product is its own path's, and a lower one may lie at another site. A saddle has a negative curvature in DFT, and was followed down on both sides. No barrier was searched for between the gas, the bound state and a path's own start. A lower path, or another reaction altogether, may exist.", "warnings": "The optimiser's points go through the program's interface for dynamics, which can warn of a trajectory's energy whenever the search jumps to an unrelated structure. A real change of electronic state at a given structure shows against its single point, and is then listed as a doubt.", "states": "All of these are r²SCAN+rVV10's, unless a key names another method. An atom's number is its place in the cell, and a bonded neighbour is any atom within about 1.3 times the sum of the covalent radii, which at a saddle can be a mere contact. Energies count from the surface before the step, with any arriving gas far away. An imaginary wavenumber is from DFT's curvature along a direction that the optimiser's model gave, so its size is a lower limit. A slab's gap and edges are those of the whole thin slab at its k-points, surface states and underside included, so they aren't the material's own. Where a molecule has no bound empty level, its LUMO is a state of its box. The dipole is the whole cell's, and is positive where its positive end is on top. Lists of vibrations hold the other atoms still, and so can give a smaller imaginary one. Positions are those of the molecule and the atoms that hold it, with the vacuum along +z."}, "known_errors": ["This method's transition states missed our check against measurements: r²SCAN+rVV10 put 18 of 19, mostly of small molecules on silicon and metals, lower against the gas than experiments do, and was off by 0.38 eV on average (76% of their mean size, or 3.7 decades in a rate at 250 °C), and rev-vdW-DF2 by 0.30 eV (59%). A second check judged r²SCAN+rVV10's mean errors by pass marks that we fixed beforehand. Its measurements are mostly of small molecules, and its desorptions mostly of weakly bound ones, near 200 K. The 55 free-energy barriers to desorption from metals were 22% off, mostly too high, which passes, but is no better than guessing one value for all (rev-vdW-DF2 was 30% off, mostly too low, and misses). Without Au and Ag r²SCAN+rVV10's error is 32%, which would miss. The 31 on bare oxides and graphite were 18% off, which passes (rev-vdW-DF2 was 29% off, and misses). The 20 prefactors of desorption were 1.5 decades off, mostly too high, which only just passes, but is no better than guessing one value for all. The 16 free-energy barriers to a first reaction on metals were 26% off, mostly too low, which misses (rev-vdW-DF2 was 26% off, mostly too low, and misses). The 14 free-energy barriers to a layer's decomposition on metals were 51% off, mostly too high, which misses, and is no better than guessing one value for all (rev-vdW-DF2 was 50% off, and misses). The worst was four times too high, in a perfect layer that left its fragments no free site, and 3 more layers gave no value. The 10 chances that a precursor reacts at a collision were 4.2 decades off, too high in 8, which misses, and is no better than guessing one value for all (rev-vdW-DF2 was 4.0 decades off, too high in 8, and misses). About half of those references are our estimates from the dose that saturates a face, whereas the calculation is for its best site. The 12 chances that H₂ or CH₄ reacts at a collision with a metal were 1.6 decades off, too high in 12, which passes (rev-vdW-DF2 was 1.0 decades off, too high in 10, and passes). The 43 full layers' densities were 27% off, which misses. On metals the outcome was right for 42 of 43 molecules that react on heating, and 18 of 27 that leave whole, which misses. Another 5 of its slowest cases hadn't ended. No rate was checked for a precursor of Mo, Ru or Hf, on a native oxide, or for any precursor on a layer.", "In r²SCAN+rVV10, 39 bound states moved by 0.02 eV on average (1% of the binding), and by 0.2 eV at most. The tops of 34 fastest reactions moved by 0.11 eV (11% of the barrier): four were lower by 0.1 to 0.5 eV, and three were higher, the worst by 0.8 and 1.2 eV. Once a slower reaction's top fell by 0.5 eV, which made it the fastest. Both searches share their potentials and their rules for sites, so they can miss the same path.", "Outside the rates, energies are electronic ones, extrapolated to no smearing, with no zero-point, thermal or entropy terms and no spin–orbit coupling. They hold for this slab and coverage, and the slab's size wasn't varied for this case.", "The face is one ideal slab, without steps, defects or impurities other than any that its description names, and it carries one such molecule in each cell.", "These are calculated steps on ideal slabs, and no forecast of whether or where a film grows, even where the methods agree. A rule that we built on such steps called 22 of 50 published cases of selective deposition rightly (44%), where always saying “no selectivity” gets 25."], "doubts": ["Some of these results are doubtful; see the notes after them."], "binding": {"value": {"quantity": "adsorption energy, which is negative where it binds. With its sign turned it's the barrier to desorption, if none lies in the way of adsorption", "eV": {"r²SCAN+rVV10": -0.49, "HSE06-D3(BJ)": -0.6, "optB88-vdW": -0.6, "rev-vdW-DF2": -0.4, "ωB97M-V": -0.54}, "agreement": "The slab's 5 methods with dispersion agree on the sign, and span 0.20 eV, or 41% of r²SCAN+rVV10's value."}, "relaxed_poses_above_the_lowest_in_r²SCAN+rVV10_eV": "0.00, 0.00, 0.01, 0.02, 0.02, 0.29 (it reacted). These are the relaxations' own energies, before any search for a lower magnetic state.", "held_by": "no bond or hydrogen bond, going by distances", "shortest_distances_Å": {"its Mo to the face's Cl": 3.31}, "states": {"the surface alone": {"bonded_neighbours_Å": {"Cl101": "Si81 2.01", "Cl102": "Si82 2.01"}, "bader_charges_e": {"Cl101": -0.78, "Cl102": -0.78}, "gap_eV": {"r²SCAN+rVV10": 6.78, "HSE06-D3(BJ)": 7.74}, "band_edges_from_the_vacuum_eV": {"r²SCAN+rVV10": {"highest_filled": -8.57, "lowest_empty": -1.79}, "HSE06-D3(BJ)": {"highest_filled": -9.26, "lowest_empty": -1.52}}, "dipole_e_Å": -0.64}, "the free molecule": {"bonded_neighbours_Å": {"Mo105": "O106 1.65, Cl110 2.29, Cl107 2.29, Cl109 2.29, Cl108 2.29", "Cl108": "Mo105 2.29"}, "bader_charges_e": {"Mo105": 2.39, "Cl108": -0.44}, "homo_lumo_gap_eV": {"r²SCAN+rVV10": 1.66, "HSE06-D3(BJ)": 2.49}}, "the bound molecule": {"bonded_neighbours_Å": {"Cl101": "Si81 2.03", "Cl102": "Si82 2.01", "Mo105": "O106 1.65, Cl108 2.29, Cl109 2.29, Cl110 2.29, Cl107 2.30", "Cl108": "Mo105 2.29"}, "bader_charges_e": {"Cl101": -0.78, "Cl102": -0.77, "Mo105": 2.39, "Cl108": -0.45, "sum over the atoms from the gas": -0.02}, "gap_eV": {"r²SCAN+rVV10": 1.72, "HSE06-D3(BJ)": 2.54}, "dipole_e_Å": -0.79}}, "vibrations": {"method": "r²SCAN+rVV10, harmonic, with imaginary wavenumbers written as negative", "moving_atoms": "Cl4MoO", "zero_point_energy_less_the_reactants_eV": 0.02, "wavenumbers_per_cm": [1053, 403, 395, 388, 308, 266, 261, 220, 173, 162, 154, 81, 64, 56, 39, 33, 22, 18]}, "positions_Å": "Si81 5.24 12.28 12.80; Si82 1.50 15.46 12.83; Cl101 5.00 11.50 14.66; Cl102 1.18 14.77 14.69; Mo105 5.29 13.78 17.04; O106 5.39 14.89 18.25; Cl107 7.39 13.85 16.13; Cl108 4.59 15.03 15.25; Cl109 5.93 11.82 18.05; Cl110 3.12 13.05 17.24"}, "reactions": [{"sort": "a reaction in which the face's Si–Cl bond parts", "equation": "MoOCl₄ → MoOCl₄(Cl)*, with what it took from the face in brackets", "reacting_bonds": {"where_the_path's_search_began": "as in a pose that reacted while it was relaxed", "bonds_to_form": ["O106–Si83"], "bonds_to_break": ["Si83–Cl103"], "pairs_that_the_search_drew_together": ["Mo105–Cl103"]}, "outcome": "One saddle was found on the path.", "clusters": "A value “on a cluster” is the slab's in ωB97M-V, plus the named method's less ωB97M-V's on H3Cl5MoO4Si, which is cut from each structure around the reacting atoms, with H on its 3 cut bonds. A gas is its own cluster. Those runs are the DFT code's, all-electron and scalar-relativistic, with the functionals in x2c-TZVPPall with added diffuse functions, and with no counterpoise correction. CCSD(T) is on restricted Hartree–Fock orbitals, with a frozen core and frozen natural orbitals, in x2c-TZVPPall, and MP2 adds the step to x2c-QZVPPall with diffuse functions, without extrapolating. Whatever the cluster leaves out, such as most of a molecule's binding by dispersion, stays the hybrid's. As a test of the cut, the change from r²SCAN+rVV10 to ωB97M-V in the barrier differs by 0.03 eV between cluster and slab, or 2% of that value.", "values": [{"quantity": "barrier, from the bound molecule to the highest saddle", "eV": {"r²SCAN+rVV10": 1.41, "HSE06-D3(BJ)": 1.51, "optB88-vdW": 1.35, "rev-vdW-DF2": 1.32, "ωB97M-V": 1.69}, "agreement": "The slab's 5 methods with dispersion span 0.37 eV, or 26% of r²SCAN+rVV10's value."}, {"quantity": "energy of the highest saddle, from the reactants apart", "eV": {"r²SCAN+rVV10": 0.92, "HSE06-D3(BJ)": 0.91, "optB88-vdW": 0.75, "rev-vdW-DF2": 0.92, "ωB97M-V": 1.15}, "agreement": "The slab's 5 methods with dispersion agree on the sign, and span 0.40 eV, or 43% of r²SCAN+rVV10's value."}, {"quantity": "reaction energy with all the products on the surface, from the reactants apart", "eV": {"r²SCAN+rVV10": -0.19, "HSE06-D3(BJ)": -0.11, "optB88-vdW": -0.39, "rev-vdW-DF2": -0.15, "ωB97M-V": 0.26}, "agreement": "The slab's 5 methods with dispersion disagree on the sign, and span 0.65 eV, or 342% of r²SCAN+rVV10's value."}], "notes": ["Where two minima follow each other on the path, the saddle between them wasn't located. They can differ in conformation or in bonding.", "CCSD(T) on a cluster gave no energy for the arriving gas and the path's end. Its T₁ diagnostic of 0.026 is too large for one reference to be trusted."], "states": [{"state": "the path's start", "is": "a minimum", "energy_eV": -0.33, "lengths_Å": {"O106–Si83": 4.78, "Si83–Cl103": 2.01, "Mo105–Cl103": 4.27}}, {"state": "intermediate 1", "is": "a minimum", "energy_eV": -0.36, "lengths_Å": {"O106–Si83": 4.04, "Si83–Cl103": 2.02, "Mo105–Cl103": 4.35}, "bonded_neighbours_Å": {"Si83": "O87 1.61, O77 1.61, O59 1.62, Cl103 2.02", "Cl103": "Si83 2.02", "Mo105": "O106 1.65, Cl110 2.28, Cl107 2.29, Cl108 2.29, Cl109 2.29", "O106": "Mo105 1.65"}, "bader_charges_e": {"Si83": 3.3, "Cl103": -0.78, "Mo105": 2.39, "O106": -0.66, "sum over the atoms from the gas": -0.01}, "gap_eV": {"r²SCAN+rVV10": 1.66, "HSE06-D3(BJ)": 2.5}, "dipole_e_Å": -0.61}, {"state": "the saddle", "is": "a saddle", "energy_eV": 0.92, "lengths_Å": {"O106–Si83": 1.99, "Si83–Cl103": 2.21, "Mo105–Cl103": 2.59}, "angles_deg": {"Cl103–Si83–O106": 75}, "imaginary_wavenumber_per_cm": 59, "bonded_neighbours_Å": {"Si83": "O87 1.61, O59 1.64, O77 1.64, O106 1.99, Cl103 2.21", "Cl103": "Si83 2.21, Mo105 2.59", "Mo105": "O106 1.76, Cl108 2.23, Cl110 2.29, Cl107 2.29, Cl109 2.32, Cl103 2.59", "O106": "Mo105 1.76, Si83 1.99"}, "bader_charges_e": {"Si83": 3.3, "Cl103": -0.65, "Mo105": 2.38, "O106": -0.95, "sum over the atoms from the gas": -0.16}, "gap_eV": {"r²SCAN+rVV10": 1.46, "HSE06-D3(BJ)": 2.31}, "dipole_e_Å": -0.53}, {"state": "the path's end", "is": "a minimum", "energy_eV": -0.19, "lengths_Å": {"O106–Si83": 1.64, "Si83–Cl103": 3.42, "Mo105–Cl103": 2.33}, "bonded_neighbours_Å": {"Si83": "O87 1.60, O77 1.61, O59 1.61, O106 1.64", "Cl103": "Mo105 2.33", "Mo105": "O106 1.87, Cl108 2.29, Cl109 2.29, Cl110 2.29, Cl107 2.31, Cl103 2.33", "O106": "Si83 1.64, Mo105 1.87"}, "bader_charges_e": {"Si83": 3.36, "Cl103": -0.43, "Mo105": 2.43, "O106": -1.27, "sum over the atoms from the gas": -0.44}, "gap_eV": {"r²SCAN+rVV10": 1.71, "HSE06-D3(BJ)": 2.45}, "dipole_e_Å": -0.77}], "vibrations_at_its_top": {"method": "r²SCAN+rVV10, harmonic, with imaginary wavenumbers written as negative", "moving_atoms": "Cl5MoO2Si", "zero_point_energy_less_the_reactants_eV": 0.01, "wavenumbers_per_cm": [1056, 834, 683, 579, 499, 447, 406, 389, 384, 363, 349, 314, 313, 241, 211, 198, 184, 178, 135, 112, 97, 87, 81, 57, 40, 27, -44]}, "positions_Å": {"the saddle": "O59 9.17 7.75 12.05; O77 7.92 9.89 12.19; Si83 9.10 9.08 13.00; O87 10.41 10.02 12.85; Cl103 8.06 9.66 14.86; Mo105 10.00 8.52 16.14; O106 10.07 8.11 14.44; Cl107 11.21 10.44 15.81; Cl108 11.70 7.49 17.15; Cl109 9.03 9.70 17.89; Cl110 8.51 6.87 16.68", "the path's end": "O59 9.09 7.78 11.83; O77 7.67 9.89 12.38; Si83 8.97 9.05 12.82; O87 10.29 9.95 12.78; Cl103 8.95 11.24 15.46; Mo105 9.20 9.03 16.14; O106 8.80 8.56 14.38; Cl107 11.44 8.97 15.57; Cl108 9.36 6.85 16.84; Cl109 9.84 9.86 18.18; Cl110 7.01 9.00 16.80"}}, {"sort": "insertion of its Mo=O into the face's bond to Cl", "equation": "Cl* + MoOCl₄ → MoOCl₅*, bound by one of its O in the place of that Cl", "reacting_bonds": {"where_the_path's_search_began": "at a Cl atom bonded to one Si", "bonds_to_form": ["Mo105–Cl103", "O106–Si83"], "bonds_to_break": ["Cl103–Si83"]}, "outcome": "One saddle was found on the path.", "clusters": "A value “on a cluster” is the slab's in ωB97M-V, plus the named method's less ωB97M-V's on H3Cl5MoO4Si, which is cut from each structure around the reacting atoms, with H on its 3 cut bonds. A gas is its own cluster. Those runs are the DFT code's, all-electron and scalar-relativistic, with the functionals in x2c-TZVPPall with added diffuse functions, and with no counterpoise correction. CCSD(T) is on restricted Hartree–Fock orbitals, with a frozen core and frozen natural orbitals, in x2c-TZVPPall, and MP2 adds the step to x2c-QZVPPall with diffuse functions, without extrapolating. Whatever the cluster leaves out, such as most of a molecule's binding by dispersion, stays the hybrid's. As a test of the cut, the change from r²SCAN+rVV10 to ωB97M-V in the barrier differs by 0.03 eV between cluster and slab, or 2% of that value.", "values": [{"quantity": "barrier, from the bound molecule to the highest saddle", "eV": {"r²SCAN+rVV10": 1.41, "HSE06-D3(BJ)": 1.51, "optB88-vdW": 1.35, "rev-vdW-DF2": 1.33, "ωB97M-V": 1.69}, "agreement": "The slab's 5 methods with dispersion span 0.36 eV, or 26% of r²SCAN+rVV10's value."}, {"quantity": "energy of the highest saddle, from the reactants apart", "eV": {"r²SCAN+rVV10": 0.92, "HSE06-D3(BJ)": 0.91, "optB88-vdW": 0.75, "rev-vdW-DF2": 0.92, "ωB97M-V": 1.15}, "agreement": "The slab's 5 methods with dispersion agree on the sign, and span 0.40 eV, or 43% of r²SCAN+rVV10's value."}, {"quantity": "reaction energy with all the products on the surface, from the reactants apart", "eV": {"r²SCAN+rVV10": -0.19, "HSE06-D3(BJ)": -0.11, "optB88-vdW": -0.39, "rev-vdW-DF2": -0.15, "ωB97M-V": 0.26}, "agreement": "The slab's 5 methods with dispersion disagree on the sign, and span 0.65 eV, or 342% of r²SCAN+rVV10's value."}], "notes": ["Where two minima follow each other on the path, the saddle between them wasn't located. They can differ in conformation or in bonding.", "In the potential, 1 of the 27 paths that were found reached the product with no saddle.", "CCSD(T) on a cluster gave no energy for the arriving gas and the path's end. Its T₁ diagnostic of 0.026 is too large for one reference to be trusted."], "states": [{"state": "the saddle", "is": "a saddle", "energy_eV": 0.92, "lengths_Å": {"Mo105–Cl103": 2.6, "O106–Si83": 2.0, "Cl103–Si83": 2.21}, "angles_deg": {"Si83–Cl103–Mo105": 87, "Cl103–Si83–O106": 75}, "imaginary_wavenumber_per_cm": 62, "bonded_neighbours_Å": {"Si83": "O87 1.61, O59 1.64, O77 1.64, O106 2.00, Cl103 2.21", "Cl103": "Si83 2.21, Mo105 2.60", "Mo105": "O106 1.76, Cl108 2.23, Cl110 2.29, Cl107 2.29, Cl109 2.33, Cl103 2.60", "O106": "Mo105 1.76, Si83 2.00"}, "bader_charges_e": {"Si83": 3.3, "Cl103": -0.65, "Mo105": 2.38, "O106": -0.95, "sum over the atoms from the gas": -0.16}, "gap_eV": {"r²SCAN+rVV10": 1.46, "HSE06-D3(BJ)": 2.31}, "dipole_e_Å": -0.53}, {"state": "the path's end", "is": "a minimum", "energy_eV": -0.19, "lengths_Å": {"Mo105–Cl103": 2.33, "O106–Si83": 1.64, "Cl103–Si83": 3.43}, "bonded_neighbours_Å": {"Si83": "O87 1.60, O77 1.61, O59 1.61, O106 1.64", "Cl103": "Mo105 2.33", "Mo105": "O106 1.87, Cl108 2.29, Cl109 2.29, Cl110 2.29, Cl107 2.31, Cl103 2.33", "O106": "Si83 1.64, Mo105 1.87"}, "bader_charges_e": {"Si83": 3.36, "Cl103": -0.43, "Mo105": 2.43, "O106": -1.27, "sum over the atoms from the gas": -0.44}, "gap_eV": {"r²SCAN+rVV10": 1.71, "HSE06-D3(BJ)": 2.45}, "dipole_e_Å": -0.77}]}, {"sort": "addition of its Mo=O across a bond of the face's Si", "equation": "MoOCl₄ → MoOCl₄*, with its Mo=O added across a bond of the face's Si, which opens", "reacting_bonds": {"where_the_path's_search_began": "with the molecule's Mo brought to an O atom bonded to two Si, and its O to a Si atom bonded to one Cl and three O, across the bond between those", "bonds_to_form": ["Mo105–O85", "O106–Si81"], "bonds_to_break": ["O85–Si81"]}, "outcome": "One saddle was found on the path.", "values": [{"quantity": "barrier, from the bound molecule to the highest saddle", "eV": {"r²SCAN+rVV10": 2.21, "HSE06-D3(BJ)": 2.41, "optB88-vdW": 2.19, "rev-vdW-DF2": 2.22, "ωB97M-V": 2.57}, "agreement": "The slab's 5 methods with dispersion span 0.38 eV, or 17% of r²SCAN+rVV10's value."}, {"quantity": "energy of the highest saddle, from the reactants apart", "eV": {"r²SCAN+rVV10": 1.72, "HSE06-D3(BJ)": 1.81, "optB88-vdW": 1.58, "rev-vdW-DF2": 1.82, "ωB97M-V": 2.02}, "agreement": "The slab's 5 methods with dispersion agree on the sign, and span 0.44 eV, or 26% of r²SCAN+rVV10's value."}, {"quantity": "reaction energy with all the products on the surface, from the reactants apart", "eV": {"r²SCAN+rVV10": 1.5, "HSE06-D3(BJ)": 1.55, "optB88-vdW": 1.37, "rev-vdW-DF2": 1.63, "ωB97M-V": 1.81}, "agreement": "The slab's 5 methods with dispersion agree on the sign, and span 0.44 eV, or 29% of r²SCAN+rVV10's value."}], "notes": ["HSE06-D3(BJ)'s values are less sure, since the program warned of the saddle (dispersion reference change)."], "states": [{"state": "the saddle", "is": "a saddle", "energy_eV": 1.72, "lengths_Å": {"Mo105–O85": 2.1, "O106–Si81": 1.67, "O85–Si81": 2.29}, "angles_deg": {"Si81–O85–Mo105": 91, "O85–Si81–O106": 69}, "imaginary_wavenumber_per_cm": 127, "bonded_neighbours_Å": {"Si81": "O57 1.61, O78 1.61, O106 1.67, Cl101 2.07", "O85": "Si61 1.62, Mo105 2.10", "Mo105": "O106 1.81, O85 2.10, Cl110 2.24, Cl107 2.26, Cl108 2.30, Cl109 2.30", "O106": "Si81 1.67, Mo105 1.81"}, "bader_charges_e": {"Si81": 3.29, "O85": -1.46, "Mo105": 2.47, "O106": -1.18, "sum over the atoms from the gas": -0.29}, "gap_eV": {"r²SCAN+rVV10": 1.68, "HSE06-D3(BJ)": 2.45}, "dipole_e_Å": -0.46}, {"state": "the path's end", "is": "a minimum", "energy_eV": 1.5, "lengths_Å": {"Mo105–O85": 1.9, "O106–Si81": 1.62, "O85–Si81": 3.13}, "bonded_neighbours_Å": {"Si81": "O57 1.61, O78 1.61, O106 1.62, Cl101 2.02", "O85": "Si61 1.61, Mo105 1.90", "Mo105": "O106 1.85, O85 1.90, Cl110 2.28, Cl107 2.28, Cl108 2.30, Cl109 2.31", "O106": "Si81 1.62, Mo105 1.85"}, "bader_charges_e": {"Si81": 3.29, "O85": -1.35, "Mo105": 2.56, "O106": -1.28, "sum over the atoms from the gas": -0.4}, "gap_eV": {"r²SCAN+rVV10": 1.92, "HSE06-D3(BJ)": 2.69}, "dipole_e_Å": -0.7}]}, {"sort": "scission of its Mo–Cl bond", "equation": "MoOCl₄ → MoOCl₃* + Cl*, opening one of the face's Si–O bonds", "reacting_bonds": {"where_the_path's_search_began": "with the molecule's Mo brought to an O atom bonded to two Si, and its Cl to a Si atom bonded to four O, across the bond between those", "bonds_to_form": ["Mo105–O85", "Cl108–Si61"], "bonds_to_break": ["Mo105–Cl108", "O85–Si61"]}, "outcome": "One saddle was found on the path. Another proposed path has a saddle 0.33 eV lower in r²SCAN+rVV10, but was passed over, as its product was poorer or its other stages higher or not found.", "values": [{"quantity": "barrier, from the bound molecule to the highest saddle", "eV": {"r²SCAN+rVV10": 3.46, "HSE06-D3(BJ)": 3.54, "optB88-vdW": 3.43, "rev-vdW-DF2": 3.43}, "agreement": "The slab's 4 methods with dispersion span 0.11 eV, or 3% of r²SCAN+rVV10's value."}, {"quantity": "energy of the highest saddle, from the reactants apart", "eV": {"r²SCAN+rVV10": 2.97, "HSE06-D3(BJ)": 2.95, "optB88-vdW": 2.83, "rev-vdW-DF2": 3.02}, "agreement": "The slab's 4 methods with dispersion agree on the sign, and span 0.19 eV, or 6% of r²SCAN+rVV10's value."}, {"quantity": "reaction energy with all the products on the surface, from the reactants apart", "eV": {"r²SCAN+rVV10": 1.45, "HSE06-D3(BJ)": 1.3, "optB88-vdW": 1.37, "rev-vdW-DF2": 1.57}, "agreement": "The slab's 4 methods with dispersion agree on the sign, and span 0.27 eV, or 19% of r²SCAN+rVV10's value."}], "states": [{"state": "the saddle", "is": "a saddle", "energy_eV": 2.97, "lengths_Å": {"Mo105–O85": 2.81, "Cl108–Si61": 2.18, "Mo105–Cl108": 3.76, "O85–Si61": 1.81}, "angles_deg": {"Cl108–Mo105–O85": 44, "Si61–O85–Mo105": 118, "Mo105–Cl108–Si61": 80, "O85–Si61–Cl108": 81}, "imaginary_wavenumber_per_cm": 70, "bonded_neighbours_Å": {"Si61": "O72 1.65, O45 1.66, O65 1.69, O85 1.81, Cl108 2.18", "O85": "Si81 1.60, Si61 1.81", "Mo105": "O106 1.64, Cl109 2.23, Cl110 2.24, Cl107 2.25, Cl101 2.74", "Cl108": "Si61 2.18"}, "bader_charges_e": {"Si61": 3.31, "O85": -1.63, "Mo105": 2.36, "Cl108": -0.76, "sum over the atoms from the gas": -0.08}, "gap_eV": {"r²SCAN+rVV10": 0.51, "HSE06-D3(BJ)": 1.27}, "dipole_e_Å": 0.17, "other_bonds_since_the_reactants": "Cl101–Mo105 formed"}, {"state": "the path's end", "is": "a minimum", "energy_eV": 1.45, "lengths_Å": {"Mo105–O85": 1.89, "Cl108–Si61": 2.02, "Mo105–Cl108": 3.79, "O85–Si61": 3.44}, "bonded_neighbours_Å": {"Si61": "O72 1.61, O45 1.62, O65 1.62, Cl108 2.02", "O85": "Si81 1.63, Mo105 1.89", "Mo105": "O106 1.65, O85 1.89, Cl109 2.29, Cl110 2.29, Cl107 2.30", "Cl108": "Si61 2.02"}, "bader_charges_e": {"Si61": 3.29, "O85": -1.34, "Mo105": 2.51, "Cl108": -0.77, "sum over the atoms from the gas": -0.3}, "gap_eV": {"r²SCAN+rVV10": 2.02, "HSE06-D3(BJ)": 2.89}, "dipole_e_Å": -0.79}]}], "rates": {"about": "Rates are by transition-state theory, from each named method's energies on r²SCAN+rVV10's structures, with a value for each temperature. The spread is the range of the methods' logarithms. rev-vdW-DF2 and optB88-vdW are close kin, so their agreement shows little. Gases are ideal, with their translation, rigid rotation, symmetry number and spin. Calculated vibrations are r²SCAN+rVV10's harmonic ones, of the whole molecule and of the surface's light atoms that it engages. A small imaginary one counts as real, and any under 50 cm⁻¹ is raised to that. Estimated vibrations come from a rule of ours, which turns a gas's rigid motions into soft vibrations and is fitted to calculated ones, so their prefactors are only typical ones. On 919 calculated states, most of them outside that fit, it misses the free energy's thermal part by 12% on average (about 13-fold in a rate at 280 °C), and by far more with bulky ligands, so it's shifted to match a like calculated state where there is one. Every site is taken to cover 0.2 nm², to match the calculated one, to ignore its neighbours and to trap each molecule that strikes it while it's empty. Desorption follows from that by detailed balance. “At once” marks a constant over kT/h, about 10¹³ s⁻¹, where this theory fails and no spread is given. A reaction's rate is how fast an unreacted site is converted for good, if that were its only reaction. A product can fall back until its by-product leaves, or until a further step uses it up, which is assumed to take a second. Only the time that a site spends unreacted is counted, so a rate can exceed that step's. The rate includes the wait for a molecule, so it can't exceed the collisions, and methods that all reach that limit may still differ on the barrier. Tunnelling, other conformers and a weakly bound molecule's free gliding are left out, so the spread isn't the whole error. These are single steps on an ideal face, and not rates of growth.", "celsius": [150, 250, 350, 450], "gas_pressure_Pa": 10, "log10_collisions_with_a_site_per_second": [4.2, 4.2, 4.1, 4.1], "the_whole_molecule": {"vibrations": "calculated", "entropy_of_adsorption_J_per_mol_K_at_250_C_and_1_bar": -169, "desorption": {"log10_rate_constant_per_second": {"r²SCAN+rVV10": [12.3, "at once", "at once", "at once"], "rev-vdW-DF2": ["at once", "at once", "at once", "at once"], "optB88-vdW": [10.9, 12.1, 12.8, "at once"], "HSE06-D3(BJ)": [11.0, 12.1, 12.8, "at once"], "ωB97M-V": [11.6, 12.6, "at once", "at once"]}}, "log10_share_of_sites_taken_if_it_did_not_react": {"r²SCAN+rVV10": [-8.1, -9.0, -9.6, -10.0], "rev-vdW-DF2": [-9.1, -9.8, -10.3, -10.6], "optB88-vdW": [-6.7, -7.9, -8.7, -9.2], "HSE06-D3(BJ)": [-6.8, -7.9, -8.7, -9.3], "ωB97M-V": [-7.4, -8.5, -9.2, -9.6], "spread": [2.4, 1.9, 1.6, 1.4]}}, "reactions": [{"equation": "MoOCl₄ → MoOCl₄(Cl)*, with what it took from the face in brackets", "note": "By r²SCAN+rVV10 at 250 °C its product mostly falls back, so its rate rests on the assumed further step, and would be higher if that is quicker.", "vibrations": "calculated", "over_its_transition_state_from_the_bound_molecule": {"log10_prefactor_per_second_at_250_C": 11.4, "arrhenius_activation_energy_eV_at_250_C": {"r²SCAN+rVV10": 1.39, "rev-vdW-DF2": 1.31, "optB88-vdW": 1.34, "HSE06-D3(BJ)": 1.5, "ωB97M-V": 1.68}, "log10_rate_constant_per_second": {"r²SCAN+rVV10": [-5.2, -2.0, 0.1, 1.7], "rev-vdW-DF2": [-4.2, -1.3, 0.8, 2.2], "optB88-vdW": [-4.5, -1.5, 0.6, 2.1], "HSE06-D3(BJ)": [-6.4, -3.0, -0.7, 1.0], "ωB97M-V": [-8.6, -4.8, -2.2, -0.3], "spread": [4.4, 3.5, 3.0, 2.5]}}, "log10_reverse_rate_constant_per_second": {"r²SCAN+rVV10": [-0.9, 1.6, 3.3, 4.5], "rev-vdW-DF2": [-0.4, 2.0, 3.6, 4.8], "optB88-vdW": [-1.1, 1.4, 3.2, 4.4], "HSE06-D3(BJ)": [0.2, 2.5, 4.1, 5.2], "ωB97M-V": [1.8, 3.8, 5.1, 6.1], "spread": [2.9, 2.4, 1.9, 1.7]}, "log10_rate_of_first_reaching_its_product_per_site_per_second": {"r²SCAN+rVV10": [-13.3, -11.1, -9.5, -8.4], "rev-vdW-DF2": [-13.3, -11.1, -9.5, -8.3], "optB88-vdW": [-11.2, -9.4, -8.1, -7.1], "HSE06-D3(BJ)": [-13.2, -11.0, -9.4, -8.3], "ωB97M-V": [-16.0, -13.3, -11.3, -9.9], "spread": [4.8, 3.9, 3.2, 2.8]}, "log10_rate_per_site_per_second_if_it_were_the_only_reaction": {"r²SCAN+rVV10": [-13.4, -12.7, -12.8, -12.9], "rev-vdW-DF2": [-13.4, -13.1, -13.1, -13.2], "optB88-vdW": [-11.3, -10.8, -11.3, -11.6], "HSE06-D3(BJ)": [-13.6, -13.5, -13.5, -13.5], "ωB97M-V": [-17.8, -17.0, -16.5, -16.1], "spread": [6.5, 6.2, 5.2, 4.5]}}, {"equation": "Cl* + MoOCl₄ → MoOCl₅*, bound by one of its O in the place of that Cl", "note": "By r²SCAN+rVV10 at 250 °C its product mostly falls back, so its rate rests on the assumed further step, and would be higher if that is quicker.", "vibrations": "calculated and estimated", "over_its_transition_state_from_the_bound_molecule": {"log10_prefactor_per_second_at_250_C": 11.4, "arrhenius_activation_energy_eV_at_250_C": {"r²SCAN+rVV10": 1.39, "rev-vdW-DF2": 1.31, "optB88-vdW": 1.34, "HSE06-D3(BJ)": 1.5, "ωB97M-V": 1.68}, "log10_rate_constant_per_second": {"r²SCAN+rVV10": [-5.2, -2.0, 0.1, 1.7], "rev-vdW-DF2": [-4.2, -1.3, 0.8, 2.2], "optB88-vdW": [-4.5, -1.5, 0.6, 2.1], "HSE06-D3(BJ)": [-6.4, -3.0, -0.7, 1.0], "ωB97M-V": [-8.6, -4.8, -2.2, -0.3], "spread": [4.4, 3.5, 3.0, 2.5]}}, "log10_reverse_rate_constant_per_second": {"r²SCAN+rVV10": [-0.9, 1.6, 3.3, 4.6], "rev-vdW-DF2": [-0.4, 2.0, 3.6, 4.8], "optB88-vdW": [-1.1, 1.4, 3.2, 4.4], "HSE06-D3(BJ)": [0.2, 2.5, 4.1, 5.2], "ωB97M-V": [1.8, 3.8, 5.2, 6.2], "spread": [2.9, 2.4, 2.0, 1.8]}, "log10_rate_of_first_reaching_its_product_per_site_per_second": {"r²SCAN+rVV10": [-13.3, -11.0, -9.5, -8.3], "rev-vdW-DF2": [-13.3, -11.1, -9.5, -8.3], "optB88-vdW": [-11.3, -9.4, -8.1, -7.1], "HSE06-D3(BJ)": [-13.2, -11.0, -9.4, -8.3], "ωB97M-V": [-16.0, -13.2, -11.3, -9.9], "spread": [4.7, 3.8, 3.2, 2.8]}, "log10_rate_per_site_per_second_if_it_were_the_only_reaction": {"r²SCAN+rVV10": [-13.4, -12.7, -12.8, -12.9], "rev-vdW-DF2": [-13.4, -13.1, -13.1, -13.2], "optB88-vdW": [-11.3, -10.8, -11.3, -11.6], "HSE06-D3(BJ)": [-13.6, -13.5, -13.5, -13.5], "ωB97M-V": [-17.8, -17.1, -16.5, -16.1], "spread": [6.5, 6.3, 5.2, 4.5]}}, {"equation": "MoOCl₄ → MoOCl₄*, with its Mo=O added across a bond of the face's Si, which opens", "note": "By r²SCAN+rVV10 at 150 °C its product mostly falls back, so its rate rests on the assumed further step, and would be higher if that is quicker.", "vibrations": "calculated and estimated", "over_its_transition_state_from_the_bound_molecule": {"log10_prefactor_per_second_at_250_C": 11.4, "log10_rate_constant_per_second": {"r²SCAN+rVV10": [-14.8, -9.8, -6.4, -3.9], "rev-vdW-DF2": [-15.0, -9.9, -6.5, -4.0], "optB88-vdW": [-14.5, -9.6, -6.2, -3.8], "HSE06-D3(BJ)": [-17.2, -11.7, -8.0, -5.3], "ωB97M-V": [-19.0, -13.2, -9.3, -6.4], "spread": [4.5, 3.6, 3.1, 2.6]}}, "log10_rate_per_site_per_second_if_it_were_the_only_reaction": {"r²SCAN+rVV10": [-32.5, -28.9, -26.5, -24.7], "rev-vdW-DF2": [-34.1, -30.2, -27.5, -25.6], "optB88-vdW": [-31.0, -27.7, -25.4, -23.8], "HSE06-D3(BJ)": [-33.2, -29.5, -27.0, -25.1], "ωB97M-V": [-36.2, -31.9, -29.0, -26.9], "spread": [5.2, 4.2, 3.6, 3.1]}}, {"equation": "MoOCl₄ → MoOCl₃* + Cl*, opening one of the face's Si–O bonds", "note": "By r²SCAN+rVV10 at 450 °C its product mostly falls back, so its rate rests on the assumed further step, and would be higher if that is quicker.", "vibrations": "calculated and estimated", "over_its_transition_state_from_the_bound_molecule": {"log10_prefactor_per_second_at_250_C": 11.4, "log10_rate_constant_per_second": {"r²SCAN+rVV10": [-29.7, -21.8, -16.5, -12.6], "rev-vdW-DF2": [-29.3, -21.5, -16.2, -12.4], "optB88-vdW": [-29.3, -21.5, -16.3, -12.4], "HSE06-D3(BJ)": [-30.7, -22.6, -17.2, -13.2], "spread": [1.4, 1.1, 1.0, 0.8]}}, "log10_rate_per_site_per_second_if_it_were_the_only_reaction": {"r²SCAN+rVV10": [-37.8, -30.8, -26.4, -24.4], "rev-vdW-DF2": [-38.4, -31.3, -27.2, -25.2], "optB88-vdW": [-36.0, -29.4, -25.6, -23.8], "HSE06-D3(BJ)": [-37.4, -30.6, -25.9, -23.4], "spread": [2.4, 1.9, 1.6, 1.8]}}]}, "notes_on_the_results": {"doubts": ["D3's coefficients for Mo switch near these structures, by a step of about 0.08 eV for each such atom, so HSE06-D3(BJ)'s values are less sure."]}, "run_times": ["placing of the adsorbate's starts, by geometry alone: 3 s on 4 vCPUs (AMD EPYC).", "relaxations with a learned potential, and not DFT, 2 runs (110 atoms): 1 to 27 s each on one shared H100.", "anneals by molecular dynamics, and relaxations with a learned potential, and not DFT, 5 runs (110 atoms): 19 to 78 s each on one shared H100.", "search for poses with the learned potential PET-MAD-S 1.6.0 and D3 (110 atoms): 642 s on 16 vCPUs (AMD EPYC).", "r²SCAN+rVV10 relaxation, with the learned potential PET-MAD choosing the steps, 11 runs (104 to 110 atoms): 40 to 225 s each on 16 vCPUs (AMD EPYC, Intel Xeon).", "r²SCAN+rVV10 single point, with a search for lower electronic states, 20 runs (104 to 110 atoms): 56 to 382 s each on 16 vCPUs (AMD EPYC, Intel Xeon).", "r²SCAN+rVV10 relaxation of a molecule in the DFT code, with the learned potential PET-MAD choosing the steps (6 atoms): 19 s on 8 vCPUs (AMD EPYC).", "r²SCAN+rVV10 single point of a molecule in the DFT code, with a search for lower electronic states (6 atoms): 23 s on 8 vCPUs (AMD EPYC).", "search for the step's paths with the learned potential PET-MAD and D3(BJ), 3 runs (110 atoms): 986 to 6,217 s each on 16 vCPUs (AMD EPYC).", "first guesses at the step's saddles with the learned potential PET-MAD and D3(BJ), 3 runs (110 atoms): 216 to 423 s each on 16 vCPUs (AMD EPYC, Intel Xeon).", "searches for saddles and their ends with a learned potential, and not DFT, 9 runs (110 atoms): 17 to 173 s each on one shared H100.", "turning groups about their bonds, with no energies, 3 runs: 2 to 3 s each on 4 vCPUs (AMD EPYC).", "checks of the proposed structures with the learned potential PET-MAD and D3(BJ), 3 runs (110 atoms): 63 to 70 s each on 8 vCPUs (Intel Xeon).", "r²SCAN+rVV10 search for saddles and their ends in the DFT code, with the learned potential PET-MAD choosing the steps, 4 runs (110 atoms): 498 to 1,387 s each on 32 vCPUs (AMD EPYC, Intel Xeon).", "rev-vdW-DF2 single point of a molecule in the DFT code, with a search for lower electronic states (6 atoms): 56 s on 8 vCPUs (Intel Xeon).", "optB88-vdW single point of a molecule in the DFT code, with a search for lower electronic states (6 atoms): 19 s on 8 vCPUs (AMD EPYC).", "HSE06-D3(BJ) single point of a molecule in the DFT code, with a search for lower electronic states (6 atoms): 29 s on 8 vCPUs (AMD EPYC).", "ωB97M-V single point of a molecule in the DFT code, with a search for lower electronic states (6 atoms): 63 s on 8 vCPUs (AMD EPYC).", "rev-vdW-DF2 single point, with a search for lower electronic states, 2 runs (104 to 110 atoms): 41 to 72 s each on 16 vCPUs (AMD EPYC, Intel Xeon).", "optB88-vdW single point, with a search for lower electronic states, 2 runs (104 to 110 atoms): 60 to 102 s each on 16 vCPUs (AMD EPYC, Intel Xeon).", "HSE06-D3(BJ) single point, with a search for lower electronic states, 2 runs (104 to 110 atoms): 184 to 248 s each on 16 vCPUs (AMD EPYC).", "ωB97M-V single point, with a search for lower electronic states, 2 runs (104 to 110 atoms): 411 to 963 s each on 16 vCPUs (AMD EPYC).", "rev-vdW-DF2 single points on 3 structures in the DFT code, with a search for lower electronic states, 4 runs (110 atoms): 148 to 438 s each on 16 vCPUs (AMD EPYC, Intel Xeon).", "optB88-vdW single points on 3 structures in the DFT code, with a search for lower electronic states, 4 runs (110 atoms): 137 to 410 s each on 16 vCPUs (AMD EPYC, Intel Xeon).", "HSE06-D3(BJ) single points on 3 structures in the DFT code, with a search for lower electronic states, 4 runs (110 atoms): 416 to 975 s each on 16 vCPUs (AMD EPYC, Intel Xeon).", "ωB97M-V single points on 3 structures in the DFT code, with a search for lower electronic states, 3 runs (110 atoms): 1,705 to 5,064 s each on 16 vCPUs (AMD EPYC, Intel Xeon).", "r²SCAN+rVV10 force constants by finite differences in the DFT code, 6 runs (104 to 110 atoms): 140 to 1,587 s each on 16 vCPUs (AMD EPYC, Intel Xeon).", "r²SCAN+rVV10 force constants by finite differences in the DFT code (6 atoms): 155 s on 8 vCPUs (AMD EPYC).", "single points of a molecule or a capped cluster in HSE06-D3(BJ), ωB97M-V, r²SCAN+rVV10, in a triple-zeta basis, in the DFT code, 8 runs (6 to 14 atoms): 8 to 62 s each on 8 vCPUs (AMD EPYC, Intel Xeon).", "CCSD(T) of a molecule or a capped cluster in a triple-zeta basis, with MP2 in a quadruple-zeta one, in the DFT code (8 atoms): 38 s on 8 vCPUs (Intel Xeon).", "CCSD(T) of a molecule or a capped cluster in a triple-zeta basis, with MP2 in a quadruple-zeta one, in the DFT code (6 atoms): 26 s on 16 vCPUs (AMD EPYC).", "CCSD(T) of a molecule or a capped cluster in a triple-zeta basis, with MP2 in a quadruple-zeta one, in the DFT code, 6 runs (14 atoms): 55 to 339 s each on 32 vCPUs (AMD EPYC, Intel Xeon)."]}